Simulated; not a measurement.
{"subject": "a clean grain boundary", "material": "Ir (fcc)", "boundary": "Σ65 (810)[001] symmetric tilt boundary", "method": "Plane-wave PAW DFT in our DFT code, at 0 K, without vibrations or spin–orbit coupling. The cell is a periodic bicrystal of 106 atoms, with two equivalent boundaries about 13 Å apart. r²SCAN relaxed its atoms (to 0.01 eV/Å, from a shaken start in place of the program's test for saddles) and its third vector, with the other two held at r²SCAN's bulk lattice. The boundary's energy is the bicrystal's excess over the perfect crystal, on the same k-points in the plane. The work of separation is the energy to part one boundary into two faces in the same repeat, so it has no plastic work and no larger reconstruction. The faces are as the cut leaves them, and may keep part of the boundary. r²SCAN relaxed the faces on a coarser mesh, and their energy is on the bicrystal's. The values in PBEsol and RPBE are single points on r²SCAN's structures, scaled evenly to each method's own bulk volume. The bicrystal's mesh has 64 k-points, a Gaussian smearing of 0.15 eV is extrapolated to none, and the smooth cutoff's middle is 570 eV in r²SCAN, 450 eV in PBEsol and 450 eV in RPBE. The search for lower electronic states was on for these energies.", "search": "Potentials only proposed the structures. 457 trials, many with annealing, varied the grains' slide and the boundary's number of atoms, in repeats of up to 2 coincidence cells. Most ran on the learned potential NEP89, and the learned potential PET-MAD ranked the best. The first two searches, which were independent, ended on the same energy. r²SCAN relaxed 4 candidates, and this is the lowest that ended soundly, or the simplest within 0.003 J/m² plus 0.7% of it. The cut is the weakest that the potential found among 87 flat and wavy ones, with the two weakest compared in r²SCAN.", "lab_check": "This sort missed its lab check, of clean boundaries in metals. The median of three of our higher-energy boundaries stood for a polycrystal. The energies were measured hot, and ours are at 0 K. Works of separation are unchecked.", "our_tests": "These are of samples from all our crystals. Of 62 boundaries searched again, about three times as long and from other seeds, 4 fell by 3 to 5% in energy and no other by over 1%. In 30, grains 1.7 times as thick changed the energy by 1.3% on average (at most 6.5%), and the excess volume by 0.03 Å (10% of its mean). Relaxing 13 again, with no symmetry and the program's own tolerances and test for saddles, left 12 within 0.5%, while one grain of the other transformed. On six, VASP's r²SCAN was within 3% of our DFT code's in the work of separation, and in the energy within 4%, or 0.003 J/m² for a twin of 0.02.", "geometry": {"relation": "The upper grain is the lower one turned by 180° about the boundary's normal.", "disorientation_deg": 14.2, "lower_grain's_directions": {"x": "[001]", "y": "[1-80]"}, "r²SCAN_lattice_constants_A": [3.845, 3.845, 3.845], "in_series": ["symmetric tilt about [001], at 14.2° (the tilt angle, which is 0° on (100))"]}, "boundary_energy_J_m2": {"r²SCAN": 1.886, "PBEsol": 2.031, "RPBE": 1.717}, "work_of_separation_J_m2": {"r²SCAN": 4.64, "PBEsol": 4.84, "RPBE": 3.75}, "agreement": "The methods agree on the sign of the boundary's energy, and span 17% of r²SCAN's value. The methods agree on the sign of the work of separation, and span 23% of r²SCAN's value.", "r²SCAN_form": {"about": "A bond joins atoms within 3.28 Å. An atom is disturbed if its nearest shells, of twelve or more atoms, lie, as a root mean square, over a tenth of the shortest bond from their places in either grain. A hole's radius is the distance from its middle to the nearest nucleus. Counts are for one boundary.", "excess_volume_A3_per_A2": 0.35, "repeat_in_coincidence_cells": 1, "repeat's_area_A2": 59.6, "the_boundary's_plane_is": "no mirror or glide plane", "disturbed_atoms_per_nm2": 26.8, "net_bonds_missing_per_nm2": 21.8, "bonds_cut_in_separation_per_nm2": 35.2, "shortest_distances_A": {"bicrystal": {"Ir–Ir": 2.31}, "bulk": {"Ir–Ir": 2.72}}, "roomiest_hole's_radius_A": {"bicrystal": 2.39, "bulk": 1.92}}, "r²SCAN_sites": {"about": "The 12 most disturbed of the boundary's unlike sites, and then the bulk's.", "columns": ["element", "height_over_the_boundary_A", "in_each_repeat", "bonds", "shortest_bond_A", "mean_bond_A", "voronoi_volume_A3", "bader_charge_e"], "rows": [["Ir", -1.01, 1, 9, 2.31, 2.69, 15.7, -0.05], ["Ir", 1.3, 1, 9, 2.31, 2.61, 14.6, -0.03], ["Ir", -1.1, 1, 9, 2.52, 2.67, 16.0, 0.01], ["Ir", 1.41, 1, 9, 2.52, 2.66, 15.8, -0.01], ["Ir", -1.22, 1, 10, 2.59, 2.72, 16.4, 0.0], ["Ir", 1.54, 1, 10, 2.56, 2.71, 16.1, -0.01], ["Ir", 0.68, 1, 10, 2.68, 2.83, 17.8, 0.0], ["Ir", 0.15, 1, 10, 2.56, 2.6, 13.7, -0.03], ["Ir", -2.37, 1, 10, 2.51, 2.71, 15.6, 0.01], ["Ir", 0.04, 1, 12, 2.76, 2.86, 16.6, -0.02], ["Ir", -1.58, 1, 11, 2.6, 2.69, 14.7, -0.01], ["Ir", 1.9, 1, 11, 2.6, 2.69, 14.6, 0.0], ["Ir", "bulk", null, 12, 2.72, 2.72, 14.2, 0.0]]}, "r²SCAN_other_forms": [{"repeat_in_coincidence_cells": 1, "boundary_energy_J_m2": 1.89, "excess_volume_A3_per_A2": 0.34}, {"repeat_in_coincidence_cells": 2, "boundary_energy_J_m2": 1.97, "excess_volume_A3_per_A2": 0.34}], "r²SCAN_structure": {"about": "The relaxed bicrystal, in Cartesian Å. One boundary lies at z = 12.99, and the other at about 0.", "cell": [[3.845, 0.0, 0.0], [-1.922, 15.5, 0.0], [0.0, 0.0, 25.971]], "atoms": ["Ir 0.00 9.85 0.04", "Ir 1.92 11.86 0.14", "Ir 0.00 0.17 0.15", "Ir 0.00 13.83 0.15", "Ir 1.92 7.94 0.68", "Ir 0.00 6.04 1.30", "Ir 1.92 4.16 1.41", "Ir 0.00 2.32 1.54", "Ir 1.92 0.37 1.90", "Ir 1.92 13.91 2.05", "Ir 0.00 12.00 2.14", "Ir 1.92 10.11 2.26", "Ir 0.00 8.26 2.59", "Ir 1.92 6.32 2.98", "Ir 0.00 4.37 3.26", "Ir 1.92 2.50 3.47", "Ir 0.00 0.59 3.73", "Ir 0.00 14.14 3.92", "Ir 1.92 12.21 4.09", "Ir 0.00 10.34 4.28", "Ir 1.92 8.46 4.55", "Ir 0.00 6.57 4.88", "Ir 1.92 4.66 5.15", "Ir 0.00 2.72 5.39", "Ir 1.92 0.81 5.60", "Ir 1.92 14.41 5.81", "Ir 0.00 12.48 6.01", "Ir 1.92 10.58 6.22", "Ir 0.00 8.68 6.49", "Ir 1.92 6.79 6.81", "Ir 0.00 4.89 7.04", "Ir 1.92 2.97 7.28", "Ir 0.00 1.07 7.51", "Ir 0.00 14.65 7.70", "Ir 1.92 12.73 7.92", "Ir 0.00 10.81 8.14", "Ir 1.92 8.90 8.40", "Ir 0.00 7.00 8.74", "Ir 1.92 5.11 8.99", "Ir 0.00 3.26 9.20", "Ir 1.92 1.33 9.39", "Ir 1.92 14.86 9.58", "Ir 0.00 12.97 9.84", "Ir 1.92 11.07 10.05", "Ir 0.00 9.15 10.29", "Ir 1.92 7.21 10.62", "Ir 0.00 5.41 11.05", "Ir 1.92 3.50 11.16", "Ir 0.00 1.58 11.23", "Ir 0.00 15.11 11.41", "Ir 1.92 13.14 11.76", "Ir 0.00 11.27 11.88", "Ir 1.92 9.33 11.98", "Ir 1.92 5.65 13.02", "Ir 0.00 3.64 13.13", "Ir 1.92 15.33 13.14", "Ir 1.92 1.67 13.14", "Ir 0.00 7.56 13.66", "Ir 1.92 9.46 14.29", "Ir 0.00 11.34 14.40", "Ir 1.92 13.18 14.53", "Ir 0.00 15.13 14.88", "Ir 0.00 1.59 15.04", "Ir 1.92 3.50 15.12", "Ir 0.00 5.39 15.24", "Ir 1.92 7.24 15.57", "Ir 0.00 9.18 15.97", "Ir 1.92 11.13 16.25", "Ir 0.00 13.00 16.45", "Ir 1.92 14.91 16.71", "Ir 1.92 1.36 16.90", "Ir 0.00 3.29 17.07", "Ir 1.92 5.16 17.27", "Ir 0.00 7.04 17.54", "Ir 1.92 8.92 17.86", "Ir 0.00 10.84 18.13", "Ir 1.92 12.78 18.37", "Ir 0.00 14.69 18.59", "Ir 0.00 1.09 18.79", "Ir 1.92 3.02 19.00", "Ir 0.00 4.92 19.21", "Ir 1.92 6.82 19.47", "Ir 0.00 8.71 19.80", "Ir 1.92 10.61 20.03", "Ir 0.00 12.53 20.27", "Ir 1.92 14.43 20.50", "Ir 1.92 0.85 20.69", "Ir 0.00 2.77 20.91", "Ir 1.92 4.69 21.12", "Ir 0.00 6.60 21.38", "Ir 1.92 8.50 21.72", "Ir 0.00 10.39 21.97", "Ir 1.92 12.24 22.18", "Ir 0.00 14.17 22.37", "Ir 0.00 0.63 22.57", "Ir 1.92 2.53 22.83", "Ir 0.00 4.43 23.04", "Ir 1.92 6.35 23.27", "Ir 0.00 8.29 23.61", "Ir 1.92 10.09 24.04", "Ir 0.00 12.00 24.14", "Ir 1.92 13.92 24.22", "Ir 1.92 0.39 24.39", "Ir 0.00 2.36 24.75", "Ir 1.92 4.23 24.87", "Ir 0.00 6.17 24.96"]}, "run_times": ["search for the boundary's low forms, on the learned potential NEP89 (in LAMMPS) and the learned potential PET-MAD, 2 runs: 408 to 466 s each on 16 vCPUs (AMD EPYC).", "r²SCAN relaxation of the bulk, in our DFT code (1 atoms): 14 s on 16 vCPUs (AMD EPYC).", "r²SCAN relaxation of one form of the boundary, with single points of it and of the perfect crystal, in our DFT code, 3 runs (106 atoms): 908 to 1,034 s each on 16 vCPUs (AMD EPYC).", "r²SCAN relaxation of one form of the boundary, with single points of it and of the perfect crystal, in our DFT code (212 atoms): 1,532 s on 32 vCPUs (AMD EPYC).", "r²SCAN single points of the bicrystal and the perfect crystal, in our DFT code, 3 runs (106 to 212 atoms): 2,540 to 6,123 s each on 32 vCPUs (AMD EPYC, Intel Xeon).", "search for the weakest cut, on the learned potential PET-MAD (106 atoms): 118 s on 16 vCPUs (Intel Xeon).", "r²SCAN relaxation and single point of the cleaved cell, in our DFT code, 2 runs (106 atoms): 2,900 to 2,961 s each on 32 vCPUs (AMD EPYC).", "PBEsol relaxation of the bulk, in our DFT code (1 atoms): 16 s on 16 vCPUs (AMD EPYC).", "PBEsol single points of the bicrystal and the perfect crystal, in our DFT code (106 atoms): 1,626 s on 16 vCPUs (AMD EPYC).", "PBEsol single point of the cleaved cell, in our DFT code (106 atoms): 561 s on 32 vCPUs (AMD EPYC).", "RPBE relaxation of the bulk, in our DFT code (1 atoms): 12 s on 16 vCPUs (AMD EPYC).", "RPBE single points of the bicrystal and the perfect crystal, in our DFT code (106 atoms): 1,575 s on 16 vCPUs (AMD EPYC).", "RPBE single point of the cleaved cell, in our DFT code (106 atoms): 941 s on 32 vCPUs (AMD EPYC).", "r²SCAN single points of the bicrystal and the perfect crystal, in our DFT code, in which at least one calculation stopped for want of memory: 3,353 s on 32 vCPUs (AMD EPYC)."]}